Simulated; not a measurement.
{"formula": "LaNpO4(OH)2", "space_group": "P-1", "property": "spin–orbit splittings at the band edges", "method": {"name": "r²SCAN with spin–orbit coupling", "program": "dft", "known_error": "In our tests on 11 semiconductors with no atom heavier than tellurium, r²SCAN's split-off energies were typically 5% under the measured ones (in Carrier and Wei, arXiv:cond-mat/0403409), while its gaps are usually too narrow, and its spin splittings have had only one test against measurement (Sakano et al., arXiv:1205.3005)."}, "notes": ["The bands, and so the gap, were made self-consistent with spin–orbit coupling, with no atom moved.", "The crystal has an inversion, which with time reversal keeps every level twofold, so no band's spins are split.", "Coordinates of k are in the reciprocal axes of the conventional cell.", "The remaining notes are on the crystal's structure and ground state.", "Where empty 5f levels set the gap, that in r²SCAN can be far narrower than a hybrid functional's, and we haven't tested it against measurement.", "With spin–orbit coupling a gap in r²SCAN is usually too narrow, so it needn't be nearer the real one than the gap without."], "caution": "Some of these results are doubtful; see the notes after them.", "values": {"r²SCAN_gap_without_the_coupling_eV": 1.45, "r²SCAN_gap_with_the_coupling_eV": 1.23, "valence_top_at": "Γ", "conduction_bottom_at": "zone-boundary point k = (0, 0.5, 0)", "valence_spin_splitting_meV": 0, "valence_spin_splitting_coefficient_α_eV_Å": 0, "conduction_spin_splitting_meV": 0, "conduction_spin_splitting_coefficient_α_eV_Å": 0}, "structure": {"cell": {"a": 5.153, "b": 5.29, "c": 6.168, "alpha": 64.35, "beta": 68.65, "gamma": 63.91}, "sites": [["La", "1a", 0, 0, 0], ["Np", "1h", 0.5, 0.5, 0.5], ["O", "2i", 0.0779, 0.739, 0.7343], ["O", "2i", 0.2811, 0.5484, 0.2866], ["O", "2i", 0.4304, 0.1372, 0.7164], ["H", "2i", 0.0978, 0.2531, 0.2964]], "relaxed_in": "r²SCAN", "starting_structure": "a calculated one from the Alexandria database"}, "ground_state": {"method": "r²SCAN", "program": "dft", "energy_above_hull_meV_per_atom": 50, "magnetic_order": "none"}, "notes_on_the_results": {"notes": ["Without the coupling, the valence edge at Γ has three levels within 641 meV. With it, the second pair of levels there lies 380 meV lower than the first, and the third 887 meV lower. The closest fit to one threefold level has a split-off energy of 545 meV. That doesn't count as a value, since levels so far apart may be unrelated, and fit by chance.", "Without the coupling, the conduction edge at the zone-boundary point k = (0.5, 0.5, 0.5) has three levels within 799 meV. With it, the second pair of levels there lies 821 meV higher than the first, and the third 1.10 eV higher. The closest fit to one threefold level has a split-off energy of 630 meV. That doesn't count as a value, since they may be unrelated f levels of La or Np."]}, "run_times": {"this_property": ["r²SCAN+SOC single point with band energies (10 atoms, 80 k-points, with a search for the band edges over many further k-points): 2.0 min on 16 vCPUs (Intel Xeon)."]}}